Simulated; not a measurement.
{"step": "N(CH3)2* → CH3NCH2* + H*", "face": "IrSi(011)", "about": "Part of a network of reactions for the thermal atomic layer deposition of IrSi on itself. The slab was cut from the crystal at rev-vdW-DF2's lattice (a = 5.556, b = 3.295, c = 6.265 Å), and is 7.4 Å thick, with its lowest 50% of atoms held and Si outermost. In rev-vdW-DF2 it had the lowest surface energy, by only 1 to 3%, of 38 endings of 9 low-index faces that aren't polar, each in its smallest cell, at chemical potentials midway between those of the film's equilibria with its two neighbouring solids. In rev-vdW-DF2's tests of this slab with Cl, CO and an adatom, a finer k-mesh than the energies' moved an energy of adsorption by up to 0.03 eV (1.6%), and more held layers by 0.07 eV (4.1%), where the percentages are of those energies' mean size.", "method": "Plane-wave PAW DFT in our DFT code. rev-vdW-DF2 made the structures and vibrations, from starts that learned potentials proposed, and r²SCAN+rVV10, optB88-vdW and RPBE are single points on those structures. optB88-vdW is close kin to rev-vdW-DF2, so their agreement shows little, and RPBE has no dispersion, so it binds large fragments too weakly. A star marks what is adsorbed. Each fragment is alone in its cell on a clean face, where a film that grows is crowded and rough. Energies are electronic, with no zero-point energy unless they say so. The slab is Ir48Si48, with its lowest 48 atoms held, in a cell of 1.57 nm² by 25 Å, with a dipole correction. Its k-mesh is 2×2 shifted for structures and 2×2 shifted for energies, which are extrapolated from a Gaussian smearing of 0.2 eV. Each energy had a search for lower electronic states. rev-vdW-DF2's also tested for a magnet, and the other methods have spin only where it found one. Wavenumbers are with the slab held still, so by the reduced mass the stretch of a bond to one of its atoms is too low, by up to about half where that atom is much the lighter. Reactants and products are each at their lowest found, and apart, from runs that aren't among those timed here. Atoms count as bonded within 1.22 times the sum of their covalent radii plus 0.1 Å, and hollows of different stacking aren't told apart.", "search": "The learned potential PET-MAD began 18 scans and 40 guesses with the bonds half made, and refined the lowest, which it also tried at 24 other places. Another learned potential climbed from 32 copies of the lowest tops. DFT tried 3 of the lowest paths, and a lower one may exist. Moves between sites and conformers are taken to be faster than the step. One calculator jumped between all these structures, which is the likely cause of any warning on its trajectory's energy.", "known_errors": ["Against 15 barriers of small molecules on Ru, Rh, Ir and NiAl, derived from measurements (three are those of functionals that match molecular beams, one of them RPBE), the mean absolute error was 0.41 eV (46% of the mean size) in rev-vdW-DF2, 0.50 (55%) in r²SCAN+rVV10, 0.35 (39%) in optB88-vdW and 0.16 (18%) in RPBE. On average rev-vdW-DF2 put the 7 from the gas 0.56 eV (77%) too low, the 5 splittings on the surface 0.29 eV (31%) too low and the 3 recombinations 0.28 eV (22%) too high. In rev-vdW-DF2, 29 differences between them of over 0.2 eV (0.87 on average) were 58% off, and 86% had the right sign. So rev-vdW-DF2 missed our pass mark (0.2 eV and 25%, with differences under 50% off and 85% right in sign). RPBE met it. Trends between faces are barely tested. No measured case had a halogen, a precursor or a large ligand, or was on Mo or a silicide.", "A random 162 steps were searched again on PET-MAD alone, about three times as hard and from another seed. In rev-vdW-DF2 its top was over 0.1 eV lower (about 14% of a typical barrier) in 24, and that much higher in 11. Only 10 of the lower ones were converged saddles that lead to the products, and those were at most 0.5 eV lower.", "As a test of the program alone, VASP made r²SCAN+rVV10 single points on the same structures for 1099 steps of smaller fragments without spin. Its barriers differed from our DFT code's by a mean 0.004 eV (0.6% of their mean size), and by at most 0.03."], "outcome": "The top is a saddle that was converged on DFT's forces, with a negative curvature along its mode. DFT relaxations from its two sides gave the structures before and after it. Those could stop at 0.05 eV/Å, so either may be a shelf and no true minimum.", "top_above_the_reactants_eV": {"rev-vdW-DF2": 0.67, "r²SCAN+rVV10": 0.65, "optB88-vdW": 0.73, "RPBE": 0.82, "range": "0.17 eV, 24% of their mean size (0.08 eV without RPBE)"}, "reaction_energy_eV": {"rev-vdW-DF2": 0.29, "r²SCAN+rVV10": 0.13, "optB88-vdW": 0.44, "RPBE": 0.53, "range": "0.40 eV, 115% of their mean size (0.31 eV without RPBE)", "signs": "agree"}, "rates": {"about": "By transition-state theory, at kT/h over the highest in free energy of the top and the two sides, with no tunnelling, diffusion or count of equivalent paths. Where two fragments meet, a constant is per site, and is to be multiplied by both coverages. The adsorbate's atoms vibrate harmonically on a rigid slab, with imaginary modes and those under 50 cm⁻¹ raised to that, which understates the entropy of what is loosely bound.", "°C": [200, 300, 400], "forward": {"rev-vdW-DF2_zero_point_change_to_the_top_eV": -0.13, "rev-vdW-DF2_prefactor_over_the_top_at_300_°C_per_s": "9.5e+11", "log10_rate_constant_per_s": {"rev-vdW-DF2": [6.1, 7.2, 7.9], "r²SCAN+rVV10": [6.4, 7.4, 8.1], "optB88-vdW": [5.6, 6.7, 7.5], "RPBE": [4.6, 5.9, 6.8], "range": [1.8, 1.5, 1.3], "range_without_RPBE": [0.8, 0.7, 0.6]}}, "backward": {"rev-vdW-DF2_zero_point_change_to_the_top_eV": -0.01, "rev-vdW-DF2_prefactor_over_the_top_at_300_°C_per_s": "8.3e+12", "log10_rate_constant_per_s": {"rev-vdW-DF2": [8.9, 9.6, 10.1], "r²SCAN+rVV10": [7.4, 8.4, 9.1], "optB88-vdW": [10.0, 10.5, 10.9], "RPBE": [9.9, 10.4, 10.8], "range": [2.6, 2.1, 1.8], "range_without_RPBE": [2.6, 2.1, 1.8]}}}, "in_rev-vdW-DF2": {"apart": {"N(CH3)2*": "N to 1 Si", "CH3NCH2*": "C to 1 Ir; N to 1 Si", "H*": "H to 1 Ir"}, "along_the_path": {"before": {"eV_against_the_top_on_the_structures_mesh": -0.68, "parting_C6–H9_Å": 1.1, "bonded": "N to 1 Si"}, "top": {"eV_against_the_top_on_the_structures_mesh": 0.0, "parting_C6–H9_Å": 1.67, "bonded": "N to 1 Si; H to 1 Si"}, "after": {"eV_against_the_top_on_the_structures_mesh": -0.26, "parting_C6–H9_Å": 3.03, "bonded": "N to 1 Si; H to 1 Si"}}, "at_the_top": {"bonds_to_the_slab_Å": {"N5–Si(s)": [1.84], "H9–Si(s)": [1.64]}, "own_bonds_Å": {"C1–H2": 1.1, "C1–H3": 1.1, "C1–H4": 1.1, "C1–N5": 1.47, "N5–C6": 1.33, "C6–H7": 1.09, "C6–H8": 1.09}, "bader_charge_e": -0.73, "bader_charges_e": {"C1": 0.3, "H2": 0.04, "H3": 0.02, "H4": 0.04, "N5": -1.39, "C6": 0.52, "H7": 0.08, "H8": 0.07, "H9": -0.42}, "work_function_eV": {"clean": 4.95, "with_it": 4.35}, "largest_move_of_a_slab_atom_Å": 0.22, "wavenumbers_cm-1": "648i 83 86 114 214 262 307 437 527 647 877 926 1049 1079 1097 1232 1303 1391 1408 1427 1438 1508 2930 2998 3000 3026 3105", "structure_Å": "C1 0.00 0.00 2.50; H2 0.98 0.44 2.25; H3 -0.13 -0.02 3.59; H4 -0.02 -1.03 2.11; N5 -1.09 0.77 1.88; C6 -1.42 1.94 2.42; H7 -2.35 2.41 2.08; H8 -1.06 2.17 3.43; H9 -0.57 3.18 1.70; Si(s) -1.53 0.42 0.12; Si(s) -0.29 3.62 0.14"}}, "run_times": ["a search for a fragment's poses with the learned potential PET-MAD (105 atoms): 525 s on 16 vCPUs (AMD EPYC).", "a search for a step's saddles with the learned potential PET-MAD (105 atoms): 949 s on 16 vCPUs (AMD EPYC).", "rev-vdW-DF2 search for a saddle and its ends in our DFT code, with the learned potential PET-MAD choosing the steps (105 atoms): 1,057 s on 16 vCPUs (AMD EPYC).", "rev-vdW-DF2 relaxation of a slab in our DFT code (96 atoms): 55 s on 16 vCPUs (AMD EPYC).", "rev-vdW-DF2 single point on a slab in our DFT code, with a search for lower electronic states, 3 runs (96 to 105 atoms): 29 to 382 s each on 16 vCPUs (AMD EPYC, Intel Xeon).", "r²SCAN+rVV10 single point on a slab in our DFT code, with a search for lower electronic states, 2 runs (96 to 105 atoms): 116 to 488 s each on 16 vCPUs (AMD EPYC, Intel Xeon).", "optB88-vdW single point on a slab in our DFT code, with a search for lower electronic states, 2 runs (96 to 105 atoms): 31 to 89 s each on 16 vCPUs (AMD EPYC).", "RPBE single point on a slab in our DFT code, with a search for lower electronic states, 2 runs (96 to 105 atoms): 21 to 41 s each on 16 vCPUs (AMD EPYC).", "searches for saddles and their ends with a learned potential, and not DFT (105 atoms): 16 s on one shared H100.", "rev-vdW-DF2 force constants of an adsorbate by finite differences in our DFT code, 2 runs (105 atoms): 429 to 622 s each on 16 vCPUs (AMD EPYC)."]}